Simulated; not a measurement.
{"formula": "YWO4", "space_group": "Cmmm", "property": "band gap and magnetic moments under pressure", "method": {"name": "r²SCAN+U (U = 3 eV on W), from cells of slightly less and more volume with the shape and atoms relaxed, at 0 K", "program": "dft", "known_error": "In our tests of r²SCAN on nine mostly stiff crystals without moments, the gap's dE/d ln V was on average 1.0 eV from the measured one and its dE/dP 7 meV per GPa, though a soft crystal's error per GPa can be many times that, and those tests say nothing of a magnet's slopes."}, "notes": ["The slopes leave out spin–orbit coupling, which can change them.", "The remaining notes are on the crystal's structure and ground state.", "The gap in r²SCAN+U may be too narrow, but a U on Mo or W can also open a gap in a crystal that is really a metal.", "The magnetic orders were compared without spin–orbit coupling, which is strong on W, and can change which is lowest.", "r²SCAN+U can choose the wrong magnetic order, or give one to a crystal that really has none.", "A U can give moments to a compound with one d electron that really has none, as it does the metal SrVO₃, and VO₂, whose ions really pair."], "caution": "Some of these results are doubtful; see the notes after them.", "values": {"gap_slope_with_pressure_meV_per_GPa": -2.3, "gap_slope_with_log_volume_eV": 0.44, "least_direct_gap_slope_with_log_volume_eV": 0.05, "log_moment_slope_with_log_volume": 0.18, "hydrostatic_bulk_modulus_GPa": 190}, "structure": {"cell": {"a": 6.79, "b": 6.983, "c": 3.308}, "sites": [["Y", "2a", 0, 0, 0], ["W", "2c", 0.5, 0, 0.5], ["O", "4h", 0.2215, 0, 0.5], ["O", "4i", 0, 0.3241, 0]], "relaxed_in": "r²SCAN+U (U = 3 eV on W)", "starting_structure": "a calculated one from the Alexandria database"}, "ground_state": {"method": "r²SCAN+U", "program": "dft", "energy_above_hull_meV_per_atom": 74, "band_gap_eV": 1.9, "band_gap_with_spin_orbit_eV": 1.92, "magnetic_order": "antiferromagnetic"}, "notes_on_the_results": {"notes": ["With 2% less and more volume (steps of 0.02 in ln V), and the shape and atoms relaxed, in the same magnetic order, the pressure changes by +3.97 and −3.62 GPa, which is a bulk modulus of 190 GPa. Each 1% of volume changes a by 0.32%, b by 0.48% and c by 0.20%.", "The r²SCAN+U gap changes by −11 meV when squeezed and by +7 meV when stretched, so dE/d ln V is 0.44 eV and dE/dP is −2.3 meV per GPa.", "The least direct gap changes by −2 meV when squeezed and by 0 meV when stretched, so its dE/d ln V is 0.05 eV and its dE/dP is −0.2 meV per GPa. The two sides differ, so that slope is rough.", "The integral of the spin density's size, which is 0.19 μB per atom, changes by −0.35% when squeezed and by +0.35% when stretched, so d ln m/d ln V is 0.18.", "A slope of under 1 eV in the volume is within the method's error, so even its sign is unsure.", "The remaining notes are on the crystal's structure and ground state.", "One compound that might be among its lowest competing phases, W₈O₂₁ (from the Materials Project, space group Pbam, with 116 atoms in its primitive cell), went uncalculated, so the energy above the hull may be too low.", "Another structure of this formula, one built by analogy in space group P2/c, lies 70 meV per atom below the crystal.", "A U works against bonds between atoms of Mo or W, and favours moments in their place: in our tests with r²SCAN, it removed the pairs of MoO₂'s measured structure, and took the real La₂Mo₂O₇ from 9 to 67 meV per atom above the hull. Here such atoms have moments and lie near enough to bond, so those moments, the structure and any gap may be false, and the crystal may seem more stable than it is."]}, "run_times": {"this_property": ["r²SCAN+U relaxation in a fixed cell, 6 runs (24 atoms, 140 k-points, spin-polarised): from 26 s (2 steps) to 78 s (5 steps) on 16 vCPUs, summing to 4.0 min.", "r²SCAN+U single point with band energies, 3 runs (24 atoms, 140 k-points, bands at 40 k-points, spin-polarised): 19 to 22 s each on 16 vCPUs (AMD EPYC), summing to 62 s.", "Together these used 80 vCPU-minutes."]}}